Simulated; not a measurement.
{"formula": "CoNi", "space_group": "Pmmn", "property": "magnetocrystalline anisotropy and orbital moments", "method": {"name": "r²SCAN with spin–orbit coupling, in the projected form, by second variation, summed by tetrahedra", "program": "dft", "known_error": "On 20 ferromagnetic metals in our tests, given their measured structures and orders, it had the measured easy direction for 16 and the anisotropy constant within a factor of two for 10, but another order can reverse its sign. r²SCAN has no unique form for spins that can tilt. On 60 random magnets with small cells, in the DFT code but with smearing, older PAW data and coarser k-meshes, the spin–orbit part in its multicollinear form, which we trust less, differed from the projected form's by a median of 21%, and had the other sign for 6. In the projected form, second variation came within 10% of self-consistent runs for 56 of the 58 of those that had both."}, "notes": ["The anisotropy is for 0 K, and includes the dipolar energy. We haven't tested the orbital moments against measurements.", "The remaining notes are on the crystal's structure and ground state.", "r²SCAN puts the magnetic metals Cr, Fe and Co too low in energy beside many of their compounds, so one that has been made can seem unstable, most of all where that element is among its competing phases.", "r²SCAN can give a metal moments that are too large, or that the real one lacks, and can choose the wrong order."], "caution": "Some of these results are doubtful; see the notes after them.", "structure": {"origin_choice": 2, "cell": {"a": 2.462, "b": 3.977, "c": 4.325}, "sites": [["Co", "2a", 0.25, 0.25, 0.087], ["Ni", "2b", 0.25, 0.75, 0.4179]], "relaxed_in": "r²SCAN", "starting_structure": "a calculated one from the Alexandria database"}, "values": {"anisotropy_constant_MJ_per_m3": 0.087, "anisotropy_energy_meV_per_magnetic_atom": 0.0057, "easy_axis": "c", "hard_axis": "a", "direction_is_clear_of_the_k_point_error": false, "spin_magnetisation_T": 1.42, "orbital_moments_μB": {"spins along c": {"Co": 0.08, "Ni": 0.047}, "spins along b": {"Co": 0.081, "Ni": 0.047}}}, "measured": ["Measured on Co0.5Ni0.5 (alloy, Fm-3m): magnetic anisotropy constant -0.0108 MJ/m³ (293 K, K1; composition in %).", "Measured on CoNi (alloy, Fm-3m): saturation moment per atom 1.235 μB (magnetic induction).", "Measured on Co0.5Ni0.5 (alloy, Fm-3m): saturation moment per atom 1.14 μB.", "Measured on Co0.5Ni0.5 (alloy, fcc, Fm-3m): saturation moment per atom 1.173 μB (298 K)."], "ground_state": {"method": "r²SCAN", "program": "dft", "energy_above_hull_meV_per_atom": 35, "magnetic_order": "ferromagnetic"}, "notes_on_the_results": {"notes": ["Spin–orbit coupling is added to the collinear state by second variation. In r²SCAN the spin moments within atomic spheres are Co 1.97, Ni 0.81 μB. The magnetic atoms are taken to be those of Co and Ni.", "The easiest direction comes out as c. Spins along b cost 0.0057 meV per magnetic atom more, and along a, the hardest, 0.0815. The barrier between the first two is K = 0.087 MJ/m³, to within about 0.085 from the k-points and how they are summed. K is too near its error, so which direction is easier isn't settled.", "In meV per magnetic atom, the energy along b less that along c is made of +0.0242 from spin–orbit coupling in second variation with smearing, −0.0113 from removing the smearing and −0.0072 from the dipolar fields between the atoms (without a sample's shape). Half the change in each element's spin–orbit energy is Co +0.0528, Ni −0.0277. That splits what two elements cause together equally between them, and would add up to the first part if second order were exact.", "Orbital moments are means over a site's atoms, projected on orthogonalised (Löwdin) atomic orbitals, in second variation, and positive where parallel to the atom's spin.", "The anisotropy field 2|K|/M would be 0.154 T and the hardness 0.23, but no field, magnetic hardness or energy product is given as a value, since K's sign isn't settled.", "The elements' parts nearly cancel, so second variation may be far off a self-consistent result.", "The dipolar part is summed over the spin density of the run without spin–orbit coupling. It leaves out each atom's field on itself, taking an atom to be all the points that lie nearest to it. With touching spheres as the atoms, it would be −0.0071 meV per magnetic atom, in place of −0.0072.", "In its projected form, r²SCAN sees the spin density only along the direction that is being tested, so a tilt of the spins away from that direction has no exchange field.", "The finest k-mesh has 27,648 points. The directions' energies are summed on it by tetrahedra, which have no smearing but converge more slowly with the k-mesh. The density, the spin and orbital moments and the elements' shares have a Gaussian smearing of 0.1 eV. The PAW data and the cutoff, of 561 eV, are the defaults of the DFT code.", "The remaining notes are on the crystal's structure and ground state.", "The crystal lies 35 meV per atom above another structure of this formula, one from our own calculations in space group Pmma."]}, "run_times": {"this_property": ["r²SCAN single point (4 atoms, 1,024 k-points, spin-polarised): 15 s on 4 vCPUs (Intel Xeon).", "NumPy and SciPy, dipolar sum over the spin density: 1 s on 4 vCPUs (Intel Xeon).", "r²SCAN single point with force-theorem magnetic anisotropy, continued from the converged state, 2 runs (4 atoms, 1,024 k-points, spin-polarised): 2.1 min (8,192-point k-mesh for the non-self-consistent bands) and 4.8 min (27,648-point k-mesh for the non-self-consistent bands) on 4 vCPUs (Intel Xeon).", "Together these used 29 vCPU-minutes."]}}